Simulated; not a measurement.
{"formula": "C20H24N8O6S6", "space_group": "P-1", "property": "band gap", "method": {"name": "HSE06, without phonons or spin–orbit coupling, but for the values that name the coupling", "program": "dft", "known_error": ""}, "notes": ["Coordinates of k are in the reciprocal axes of the conventional cell."], "values": {"band_gap_eV": 0.84, "gap_type": "indirect, but nearly direct", "valence_top_at": "zone-boundary point k = (0.5, 0, −0.5)", "conduction_bottom_at": "zone-boundary point k = (0, 0, 0.5)", "least_direct_gap_eV": 0.87, "least_direct_gap_at": "zone-boundary point k = (0.5, 0, −0.5)", "band_gap_with_spin_orbit_eV": 0.84}, "structure": {"cell": {"a": 6.271, "b": 7.111, "c": 15.048, "alpha": 90.41, "beta": 95.88, "gamma": 97.77}, "sites": [["C", "2i", 0.0431, 0.0372, 0.0406], ["C", "2i", 0.0538, 0.7013, 0.2413], ["C", "2i", 0.0783, 0.6401, 0.1561], ["C", "2i", 0.1019, 0.1919, 0.1977], ["C", "2i", 0.1045, 0.4222, 0.904], ["C", "2i", 0.1542, 0.3008, 0.7328], ["C", "2i", 0.3007, 0.1759, 0.1761], ["C", "2i", 0.3117, 0.4188, 0.878], ["C", "2i", 0.3363, 0.3599, 0.7921], ["C", "2i", 0.4486, 0.2506, 0.4096], ["H", "2i", 0.0672, 0.2546, 0.2594], ["H", "2i", 0.1947, 0.7507, 0.2877], ["H", "2i", 0.1935, 0.3727, 0.4427], ["H", "2i", 0.192, 0.0413, 0.407], ["H", "2i", 0.2363, 0.6402, 0.1334], ["H", "2i", 0.2525, 0.8219, 0.6009], ["H", "2i", 0.2585, 0.581, 0.5833], ["H", "2i", 0.4045, 0.527, 0.4066], ["H", "2i", 0.4496, 0.2239, 0.2177], ["H", "2i", 0.4467, 0.9646, 0.4113], ["H", "2i", 0.4519, 0.4665, 0.9251], ["H", "2i", 0.4952, 0.3596, 0.7702], ["O", "2i", 0.0626, 0.3321, 0.5623], ["O", "2i", 0.0966, 0.0165, 0.6193], ["O", "2i", 0.418, 0.2478, 0.616], ["N", "2i", 0.0943, 0.4899, 0.991], ["N", "2i", 0.3278, 0.3922, 0.4099], ["N", "2i", 0.3405, 0.7119, 0.599], ["N", "2i", 0.3565, 0.0725, 0.4146], ["S", "2i", 0.1151, 0.8954, 0.8785], ["S", "2i", 0.1848, 0.2188, 0.6247], ["S", "2i", 0.3211, 0.0679, 0.0743]], "relaxed_in": "r²SCAN+rVV10", "starting_structure": "a measured one from the Crystallography Open Database"}, "ground_state": {"method": "r²SCAN+rVV10", "program": "dft", "energy_above_hull_meV_per_atom": 206, "band_gap_eV": 0.36, "magnetic_order": "none"}, "notes_on_the_results": {"notes": ["Spin–orbit coupling doesn't change the gap in r²SCAN on this structure, and so is taken not to change HSE06's."]}, "run_times": {"this_property": ["HSE06 single point with band energies (64 atoms, 16 k-points, bands at 4 k-points): 41 s on 32 vCPUs (Intel Xeon).", "r²SCAN single point, 2 runs (64 atoms): 6 s (16 k-points) and 16 s (60 k-points) on 16 vCPUs (AMD EPYC).", "r²SCAN single point with band energies, 2 runs (64 atoms, 40 k-points): 32 s (bands at 45 k-points) and 65 s (bands at 131 k-points) on 16 vCPUs (Intel Xeon).", "r²SCAN+SOC single point with band energies (64 atoms, 24 k-points, with a search for the band edges over many further k-points): 21 s on 16 vCPUs (AMD EPYC).", "Together these used 59 vCPU-minutes.", "Of these, the runs added for a study of the band edges with spin–orbit coupling (methods run: r²SCAN, r²SCAN+SOC) used 37 vCPU-minutes.", "A calculation may also rest on runs that weren't added for it."]}}